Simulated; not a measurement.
{"material": "an amorphous solid of 98.0% SnO₂, 2.0% Sb₂O₅ by moles", "nominal_atomic_percent": {"O": 66.89, "Sb": 1.32, "Sn": 31.79}, "how_its_cells_were_made": "The learned potential PET-MAD-S 1.6 cooled 6 melts of about 100 atoms (starting temperature 3300 to 3600 K) at 72 to 80 K/ps, with its pressure corrected to DFT's, to 45% of their starting temperature, and then to 300 K in a few ps. VASP, in r²SCAN+rVV10 without spin, then relaxed each glass's atoms and volume at 0 K. Springs kept the hot anions from pairing. So fast a quench leaves more disorder than a real glass has, and the composition may really crystallise or unmix.", "cells": 6, "density": {"method": "The volume that VASP's r²SCAN+rVV10 gave after the learned potential's quench.", "known_error": "It was 4% from the measured density (root mean square) in 45 oxide glasses and dense films.", "g_per_cm3": 6.6}, "thermal_conductivity": {"method": "Calculated by the harmonic theory of Allen and Feldman, in r²SCAN+rVV10 without spin, by our plane-wave PAW DFT code. That relaxed each cell's atoms again at its volume, to 0.003 eV/Å, and found its force constants by perturbation theory, at 500 eV and Γ. They were interpolated to 4×4×4 wavevectors, with the long-ranged forces of the Born charges. A mode's diffusivity sums its couplings to the others by the heat flux, and we gave that sum's delta function a Gaussian's standard deviation of 1.1 to 1.2 meV, which is four spacings of the lower half of the modes. The modes have Bose–Einstein statistics, and the structure is frozen at every temperature. Anharmonicity, the long free paths of sound waves, any electrons' heat and a film's interfaces are left out.", "known_error": "It usually reads low, and it failed its check on films. For about 55 bulk oxide glasses at room temperature, it gave a median 0.8 of the measured value, and 0.65 to 1.1 for eight in ten. About a quarter of those were measured as diffusivities, which we multiplied by our own heat capacities. For 19 oxide and nitride films the median was 0.8 too, but that range was 0.5 to 1.6, and it predicted the changes between one laboratory's films no better than assuming none. In–Zn and In–Ga–Zn oxides read 0.45 to 0.75, and no oxide of Hf or Zr could be checked. Other temperatures are nearly unchecked, and the cold values can be much lower still, as Si₃N₄'s was at 100 K.", "numerical_tests": "In tests on three to fourteen oxide cells each, other k-points, a higher cutoff or HSE06 moved the value at 300 K by under 2%. Twice the atoms moved Al₂O₃'s by 2%, and SiO₂'s by −1 ± 8%. VASP's force constants, with our own sum, agreed within 3% in two cells.", "cautions": ["Some of these results are doubtful; see the notes after them."], "at_300_k_w_per_m_k": 0.824, "its_standard_error_over_the_cells": 0.02, "by_cell_at_300_k_w_per_m_k": {"1": 0.861, "2": 0.832, "3": 0.879, "4": 0.781, "5": 0.763, "6": 0.826}, "thermal_diffusivity_at_300_k_mm2_per_s": 0.334, "by_temperature_w_per_m_k": {"100 K": 0.439, "150 K": 0.59, "200 K": 0.696, "250 K": 0.771, "300 K": 0.824, "400 K": 0.889, "500 K": 0.925, "600 K": 0.946}, "notes_on_the_results": {"cautions": ["In cells 1 and 5, some interpolated modes away from Γ are imaginary, and are left out."]}}, "minimum_thermal_conductivity": {"method": "Cahill and Pohl's formula, for comparison, with the speeds of sound from Voigt's averages of VASP's r²SCAN+rVV10 elastic constants. For those a learned potential proposed how the ions follow a strain.", "known_error": "For about 75 oxides and nitrides, the value at 300 K was a median 1.0 times the measured one, and 0.7 to 1.6 for eight in ten. Such cells' Young's moduli average about a fifth under the measured ones, so the speeds are probably a tenth low.", "longitudinal_and_transverse_speeds_km_per_s": [5.35, 2.74], "at_300_k_w_per_m_k": 0.99, "at_high_temperature_w_per_m_k": 1.1}, "thermodynamics": {"method": "Our harmonic sums over the same r²SCAN+rVV10 modes of our DFT code, at constant volume.", "known_error": "They weren't checked against measurements. They leave out anharmonicity, expansion, the glass transition and the configurational entropy.", "heat_capacity_j_per_g_k": {"100 K": 0.153, "150 K": 0.231, "200 K": 0.293, "250 K": 0.339, "300 K": 0.373, "400 K": 0.418, "500 K": 0.443, "600 K": 0.458}, "vibrational_entropy_at_300_k_j_per_k_and_mole_of_atoms": 19.4, "zero_point_energy_mev_per_atom": 69.2}, "vibrations": {"method": "Our sums over the same harmonic r²SCAN+rVV10 modes and Allen–Feldman diffusivities of our DFT code, with the cells pooled. A participation ratio is 1 where all atoms share a mode's energy equally.", "known_error": "They weren't checked against measurements. In four cells of various glasses, VASP's wavenumbers agreed within about 5 cm⁻¹ (root mean square). So small a cell describes the lowest band poorly, and overstates a localised mode's participation ratio.", "columns": ["per cent of the modes", "their mean diffusivity in mm²/s", "per cent of the conductivity at 300 K", "their mean participation ratio at Γ", "per cent of the infrared intensity at Γ, by the Born charges of every cell"], "by_wavenumber_per_cm": {"0 to 50": [1.4, 1.022, 5.6, 0.14, 0.2], "50 to 100": [6.8, 0.543, 14.5, 0.26, 1.1], "100 to 150": [9.7, 0.457, 17.1, 0.3, 2.1], "150 to 200": [9.7, 0.418, 15.3, 0.36, 4.2], "200 to 250": [9.4, 0.33, 11.2, 0.4, 6.7], "250 to 300": [8.2, 0.256, 7.3, 0.38, 8.4], "300 to 350": [6.4, 0.225, 4.7, 0.33, 9.5], "350 to 400": [5.6, 0.207, 3.6, 0.27, 8.4], "400 to 450": [6.0, 0.22, 3.8, 0.27, 11.0], "450 to 500": [6.5, 0.265, 4.5, 0.28, 11.4], "500 to 550": [6.3, 0.265, 4.0, 0.28, 11.0], "550 to 600": [5.3, 0.256, 3.0, 0.25, 7.7], "600 to 650": [5.1, 0.241, 2.4, 0.22, 6.3], "650 to 700": [4.9, 0.203, 1.8, 0.19, 4.8], "700 to 750": [4.1, 0.134, 0.9, 0.14, 3.0], "750 to 800": [2.8, 0.069, 0.3, 0.08, 2.0], "800 to 850": [1.8, 0.046, 0.1, 0.04, 1.9], "850 to 900": [0.3, 0.022, 0.0, 0.02, 0.3]}}, "dielectric_response": {"method": "Perturbation theory in r²SCAN+rVV10 by our DFT code, on a shifted 2×2×2 mesh, with the ions' part from the harmonic modes at Γ. One soft mode can dominate that part in a cell, so these are medians over every cell.", "known_error": "These weren't themselves checked against measurements. In 356 oxide cells both constants were a median 2% above those of a method in VASP, whose static constant erred by about 25% against measured oxides. That one was 1.6 to 1.8 times too high for five of nine films with much La or Zr, and only 0.4 to 0.6 of the four highest measured constants, those of Nb₂O₅, SrTa₂O₆, LaLuO₃ and a bismuth borate.", "electronic_dielectric_constant": 4.4, "static_dielectric_constant": 16.7, "mean_born_charges_e": {"O": -2.09, "Sb": 4.69, "Sn": 4.2}}, "run_times": ["r²SCAN+rVV10 relaxation, perturbation theory with a field and Allen–Feldman sums in our DFT code, 6 runs (99 to 100 atoms): 503 to 830 s each on 16 vCPUs (AMD EPYC, Intel Xeon)."]}